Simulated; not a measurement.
{"formula": "AcAu3Sc4O12", "space_group": "Im-3", "property": "relaxed structure and formation energy", "method": {"name": "r²SCAN", "program": "our DFT code", "known_error": "On oxides and halides in our tests, it missed measured formation enthalpies by 0.07 eV per atom and volumes by 1% on average."}, "notes": ["A learned potential took the relaxation's first steps, and DFT finished it. No distortion of lower symmetry was looked for, except any that an order of spins or orbitals brings, so the crystal may be unstable against one.", "The values with spin–orbit coupling rest on a further run, with no atom moved. All the others leave it out. In our tests on six compounds, our DFT code and VASP differed by 0.01 eV per atom on average in the coupling's effect on the formation energy.", "The hull is built from a list of measured and predicted phases of these elements, in the same method. Most of those were relaxed by a learned potential and then loosely by DFT, which in a few left the potential's cell as it was.", "In our tests the cohesive energies of 22 transition metals missed by 0.4 eV per atom on average, and a compound carries its elements' errors in proportion.", "The formation energy is relative to fcc Au, hcp Sc (ferromagnetic in r²SCAN, unlike the real metal; the moments lower that metal by about 40 meV per Sc atom), fcc Ac and O₂ molecules.", "Our list of phases has no other structure of this formula, so none was compared.", "Actinium has no stable isotope, so this crystal is radioactive.", "In our tests on compounds of Rh, Ir, Pd, Pt or Au with oxygen or a halogen, the gap in r²SCAN was typically 30 to 50% narrower than HSE06's, which may itself be too wide."], "structure": {"cell": {"a": 7.885}, "sites": [["Au", "6b", 0, 0.5, 0.5], ["Sc", "8c", 0.25, 0.25, 0.25], ["Ac", "2a", 0, 0, 0], ["O", "24g", 0, 0.1668, 0.3042]], "relaxed_in": "r²SCAN", "before_relaxation": {"source": "a calculated one from the Alexandria database", "space_group": "Im-3", "cell": {"a": 7.964}, "sites": [["Au", "6b", 0, 0.5, 0.5], ["Sc", "8c", 0.25, 0.25, 0.25], ["Ac", "2a", 0, 0, 0], ["O", "24g", 0, 0.1671, 0.3024]]}}, "values": {"formation_energy_eV_per_atom": -2.501, "energy_above_hull_meV_per_atom": 0, "cohesive_energy_eV_per_atom": 5.7, "band_gap_eV": 2.09, "gap_is_direct": false, "least_direct_gap_eV": 2.25, "density_g_per_cm3": 8.06, "volume_Å3_per_atom": 12.25, "magnetic_order": "none", "formation_energy_with_spin_orbit_eV_per_atom": -2.515, "band_gap_with_spin_orbit_eV": 2.08, "least_direct_gap_with_spin_orbit_eV": 2.25, "dimensions_of_bonding": 3, "is_polar": false, "nearest_neighbours_Å": {"Au–O": 2.03, "Sc–O": 2.12, "Ac–O": 2.74}, "neighbours": {"Au": "4 O at 2.03 Å [AuO₄ square, angles 81 to 99°]", "Sc": "6 O at 2.12 Å [ScO₆ octahedron]", "Ac": "12 O at 2.74 Å [AcO₁₂ icosahedron]", "O": "1 Au at 2.03 Å, 2 Sc at 2.12 Å and 1 Ac at 2.74 Å"}, "shortest_distances_of_other_pairs_Å": {"Au–Sc": 3.41, "Sc–Ac": 3.41, "Au–Au": 3.94, "Au–Ac": 3.94, "Sc–Sc": 3.94}, "lowest_mixture_of_other_formulas": [{"formula": "Sc2O3", "space_group": "Ia-3", "share_of_atoms": 0.417, "formation_energy_eV_per_atom": -3.857, "structure_is_from": "the Materials Project"}, {"formula": "Au3ScO6", "space_group": "C2/m", "share_of_atoms": 0.333, "formation_energy_eV_per_atom": -1.09, "structure_is_by_analogy": true}, {"formula": "AcAuO3", "space_group": "Pbcm", "share_of_atoms": 0.25, "formation_energy_eV_per_atom": -2.089, "structure_is_by_analogy": true}], "energy_above_that_mixture_meV_per_atom": -8}, "notes_on_the_results": {"notes": ["Through its 4 O, Au shares edges with 2 Ac, and corners with 8 Sc. Through its 6 O, Sc shares faces with 2 Ac, and corners with 6 Au and 6 Sc (Sc–O–Sc 137°). Through its 12 O, Ac shares faces with 8 Sc, and edges with 6 Au.", "The relaxed crystal is itself among the listed phases, one from Alexandria.", "No moments survive from a start with parallel spins.", "The band gap is indirect, from a point near k = (0.44, 0, 0) to Γ. The least direct gap lies at a point near k = (0.33, 0, 0). Here k is in the reciprocal axes of the conventional cell."]}, "run_times": {"relaxation_and_ground_state": ["The learned potential PET-MAD, first guess at the structure, which DFT may not use (20 atoms): 21 s on 4 vCPUs (Intel Xeon).", "Our DFT code, r²SCAN single point, 3 runs (20 atoms): from 8 s (3×3×3 k-mesh) to 56 s (32 k-points, spin-polarised) on 4 vCPUs (Intel Xeon), summing to 84 s.", "Our DFT code, r²SCAN relaxation (20 atoms, 32 k-points, 5 steps): 37 s on 4 vCPUs (Intel Xeon).", "Our DFT code, r²SCAN single point with band energies, 3 runs (20 atoms, 32 k-points): from 16 s (bands at 19 k-points) to 37 s (bands at 26 k-points) on 4 vCPUs (Intel Xeon), summing to 71 s.", "Our DFT code, r²SCAN+SOC single point with band energies (20 atoms, 3×3×3 k-mesh, bands at 11 k-points): 27 s on 16 vCPUs (Intel Xeon).", "Together these used 21 vCPU-minutes."]}}